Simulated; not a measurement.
{"formula": "Zr2Ni3AuAl2", "space_group": "P3m1", "property": "electric field gradients and quadrupole couplings", "method": {"name": "r²SCAN", "program": "our DFT code", "known_error": "These runs use's own PAW data, which differ from the ground state's."}, "notes": ["The gradients are for atoms at rest. Vzz is the tensor's principal value of largest size. A coupling is the size of eQVzz/h, for the isotope's tabulated quadrupole moment Q (Stone, IAEA, INDC(NDS)-0833, 2021). A site's number counts its element's sites in the structure's order.", "Spin–orbit coupling is left out, which can move the gradients at and beside Au. In our tests it moved some heavy elements' by next to nothing, and Bi's in Bi₂Se₃ by over half."], "structure": {"cell": {"a": 4.16, "c": 8.247}, "sites": [["Zr", "1a", 0, 0, 0], ["Zr", "1b", "1/3", "2/3", 0.4712], ["Ni", "1a", 0, 0, 0.3144], ["Ni", "1a", 0, 0, 0.643], ["Ni", "1b", "1/3", "2/3", 0.1537], ["Au", "1b", "1/3", "2/3", 0.8202], ["Al", "1c", "2/3", "1/3", 0.2389], ["Al", "1c", "2/3", "1/3", 0.7002]], "relaxed_in": "r²SCAN", "starting_structure": "a calculated one from the Open Quantum Materials Database"}, "values": {"sites": {"Zr1": {"Vzz_1e21_V_per_m2": -6.15, "asymmetry": 0.0, "isotope": "91Zr", "quadrupole_coupling_size_MHz": 26.2, "highest_NQR_line_MHz": 7.85}, "Zr2": {"Vzz_1e21_V_per_m2": -7.66, "asymmetry": 0.0, "isotope": "91Zr", "quadrupole_coupling_size_MHz": 32.6, "highest_NQR_line_MHz": 9.77}, "Ni1": {"Vzz_1e21_V_per_m2": -0.16, "asymmetry": 0.0, "isotope": "61Ni", "quadrupole_coupling_size_MHz": 0.624, "highest_NQR_line_MHz": 0.312}, "Ni2": {"Vzz_1e21_V_per_m2": -1.04, "asymmetry": 0.0, "isotope": "61Ni", "quadrupole_coupling_size_MHz": 4.07, "highest_NQR_line_MHz": 2.03}, "Ni3": {"Vzz_1e21_V_per_m2": -1.07, "asymmetry": 0.0, "isotope": "61Ni", "quadrupole_coupling_size_MHz": 4.18, "highest_NQR_line_MHz": 2.09}, "Au": {"Vzz_1e21_V_per_m2": -12.4, "asymmetry": 0.0, "Vzz_axis": "along c (along its bonds to Ni and Zr)", "isotope": "197Au", "quadrupole_coupling_size_MHz": 164, "highest_NQR_line_MHz": 82.1}, "Al1": {"Vzz_1e21_V_per_m2": 4.42, "asymmetry": 0.0, "isotope": "27Al", "quadrupole_coupling_size_MHz": 15.7, "highest_NQR_line_MHz": 4.7}, "Al2": {"Vzz_1e21_V_per_m2": 4.26, "asymmetry": 0.0, "isotope": "27Al", "quadrupole_coupling_size_MHz": 15.1, "highest_NQR_line_MHz": 4.53}}}, "ground_state": {"method": "r²SCAN", "program": "our DFT code", "energy_above_hull_meV_per_atom": 6, "magnetic_order": "none"}, "notes_on_the_results": {"notes": ["By Löwdin's projections in our DFT code, Au's d orbitals hold 9.49 electrons, and dxy + dx²−y² − (dxz + dyz)/2 − dz² is 0.00, with z along the axis of Vzz. These counts move charge from anions to cations, so they compare only between sites with like neighbours, and to about 0.03 electron. A positive imbalance makes Vzz more positive, but uneven p orbitals, which aren't counted, often outweigh it.", "The gradient at Au is less sure than the known error says. Those of linear gold(I) were 11 to 38% too small, and those of square-planar gold(III) up to 1.9 mm/s off, most of all where the measured one is near zero.", "The gradient at Ni1, Ni2 and Ni3 is less sure than the known error says. In our repeats of gradients over 0.3 × 10²¹ V/m² that passed our other checks, our DFT code's and VASP's sizes differed by over a quarter at 17 of 48 sites of Ni, against 4% of the sites of most other elements.", "At Zr1, Zr2, Ni1, Ni2, Ni3, Al1 and Al2, a coarser mesh of k-points may change the gradient by up to a quarter, or by 0.04 × 10²¹ V/m² where it is small."]}, "run_times": {"this_property": ["Our DFT code, r²SCAN single point with electric field gradients (8 atoms, 4,000 k-points): 2.8 min on 4 vCPUs (Intel Xeon).", "Our DFT code, r²SCAN single point with electric field gradients on a coarser k-mesh as a check (8 atoms, 1,800 k-points): 87 s on 4 vCPUs (Intel Xeon).", "Our DFT code, r²SCAN single point (8 atoms, 882 k-points): 41 s on 4 vCPUs (AMD EPYC).", "Together these used 20 vCPU-minutes."]}}